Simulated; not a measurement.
{"formula": "RbAcGeSe4", "space_group": "P2_1/m", "property": "relaxed structure and formation energy", "method": {"name": "r²SCAN+rVV10", "program": "dft", "known_error": "On compounds with a large volume per atom in our tests, it missed measured formation enthalpies by 0.06 eV per atom and volumes by 1.7% on average."}, "notes": ["A learned potential took the relaxation's first steps, and DFT finished it. No distortion of lower symmetry was looked for, except any that an order of spins or orbitals brings, so the crystal may be unstable against one.", "The values with spin–orbit coupling rest on a further run, with no atom moved. All the others leave it out.", "The hull is built from a list of measured and predicted phases of these elements, in the same method. Most of those were relaxed by a learned potential and then loosely by DFT, which in a few left the potential's cell as it was.", "A label such as Se1 counts that element's sites, in the structure's order.", "The formation energy is relative to bcc Rb, fcc Ac, diamond Ge and trigonal Se.", "Actinium has no stable isotope, so this crystal is radioactive.", "The gap in r²SCAN+rVV10 is typically 20 to 30% too narrow, by our tests."], "structure": {"cell": {"a": 7.012, "b": 7.05, "c": 9.355, "beta": 108.11}, "sites": [["Rb", "2e", 0.2323, 0.25, 0.4344], ["Ac", "2e", 0.2636, 0.25, 0.9461], ["Ge", "2e", 0.7054, 0.25, 0.8088], ["Se", "2e", 0.8929, 0.25, 0.0684], ["Se", "2e", 0.9023, 0.25, 0.6496], ["Se", "4f", 0.4865, 0.5106, 0.7689]], "relaxed_in": "r²SCAN+rVV10", "before_relaxation": {"source": "a calculated one from the Alexandria database", "space_group": "P2_1/m", "cell": {"a": 7.139, "b": 7.13, "c": 9.656, "beta": 107.34}, "sites": [["Rb", "2e", 0.2386, 0.25, 0.4365], ["Ac", "2e", 0.2624, 0.25, 0.9464], ["Ge", "2e", 0.7101, 0.25, 0.8173], ["Se", "2e", 0.8973, 0.25, 0.0686], ["Se", "2e", 0.908, 0.25, 0.6606], ["Se", "4f", 0.4916, 0.5102, 0.7789]]}}, "values": {"formation_energy_eV_per_atom": -1.419, "energy_above_hull_meV_per_atom": 0, "cohesive_energy_eV_per_atom": 4.21, "band_gap_eV": 1.92, "gap_is_direct": false, "least_direct_gap_eV": 2.07, "density_g_per_cm3": 5.3, "volume_Å3_per_atom": 31.4, "magnetic_order": "none", "formation_energy_with_spin_orbit_eV_per_atom": -1.415, "band_gap_with_spin_orbit_eV": 1.86, "least_direct_gap_with_spin_orbit_eV": 2.05, "dimensions_of_bonding": 3, "is_polar": false, "nearest_neighbours_Å": {"Ge–Se": 2.32, "Ac–Se": 3.12, "Rb–Se": 3.51}, "neighbours": {"Rb": "8 Se at 3.51 to 3.67 Å", "Ac": "8 Se (6 at 3.12 to 3.19 and 2 at 3.68 Å) [1 more Se at 4.20 Å]", "Ge": "4 Se (1 at 2.32, 2 at 2.35 and 1 at 2.38 Å) [GeSe₄ tetrahedron, angles 103 to 114°]", "Se1": "1 Ge at 2.38 Å, 3 Ac (1 at 3.15 and 2 at 3.68 Å) and 1 Rb at 3.51 Å", "Se2": "1 Ge at 2.32 Å, 1 Ac at 3.12 Å and 3 Rb (1 at 3.51 and 2 at 3.67 Å)", "Se3": "1 Ge at 2.35 Å, 2 Ac at 3.18 and 3.19 Å and 2 Rb at 3.56 and 3.59 Å"}, "shortest_distances_of_other_pairs_Å": {"Ac–Ge": 3.7}, "lowest_mixture_of_other_formulas": [{"formula": "Ac6Ge3Se14", "space_group": "P3", "share_of_atoms": 0.411, "formation_energy_eV_per_atom": -1.702, "structure_is_by_analogy": true}, {"formula": "Rb2GeSe3", "space_group": "C2/m", "share_of_atoms": 0.321, "formation_energy_eV_per_atom": -1.026, "structure_is_from": "the Materials Project"}, {"formula": "Rb2Ge2Se5", "space_group": "C2/c", "share_of_atoms": 0.161, "formation_energy_eV_per_atom": -0.811, "structure_is_from": "the Materials Project"}, {"formula": "AcSe2", "space_group": "P2_1/c", "share_of_atoms": 0.107, "formation_energy_eV_per_atom": -2.076, "structure_is_by_analogy": true}], "energy_above_that_mixture_meV_per_atom": -37}, "notes_on_the_results": {"notes": ["Through its 8 Se, Ac shares edges with 4 Ac and 4 Ge, and corners with 2 Ac. Through its 4 Se, Ge shares edges with 4 Ac. That count leaves out Rb.", "Another structure of this formula, one built by analogy with a form of RbSmGeSe₄, in space group P2_12_12_1, lies 3 meV per atom above the crystal, which counts as a tie, and has nearly the same volume.", "No moments survive from a start with parallel spins.", "The band gap is indirect, from Γ to the zone-boundary point k = (0.5, 0, 0). The least direct gap lies at the zone-boundary point k = (0.5, 0, 0). Here k is in the reciprocal axes of the conventional cell."]}, "run_times": {"relaxation_and_ground_state": ["The learned potential PET-MAD, first guess at the structure, which DFT may not use (14 atoms): 7 s on 4 vCPUs (AMD EPYC).", "r²SCAN+rVV10 single point, 2 runs (14 atoms): 46 s (18 k-points) and 2.0 min (24 k-points, spin-polarised) on 4 vCPUs (Intel Xeon).", "r²SCAN+rVV10 single point (14 atoms, 90 k-points): 21 s on 16 vCPUs (Intel Xeon).", "r²SCAN+rVV10 relaxation (14 atoms, 24 k-points, 7 steps): 74 s on 16 vCPUs (Intel Xeon).", "r²SCAN+rVV10 single point with band energies, 2 runs (14 atoms, 24 k-points): 18 s (bands at 47 k-points) and 35 s (bands at 74 k-points) on 16 vCPUs (Intel Xeon).", "r²SCAN+rVV10+SOC single point with band energies (14 atoms, 18 k-points, bands at 13 k-points): 1.7 min on 16 vCPUs (Intel Xeon).", "Together these used 78 vCPU-minutes."]}}